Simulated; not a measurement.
{"material": "amorphous Al₆₃Si₃₂B₅ oxynitride with 33% N", "family": "silicate glasses and oxynitrides", "design": {"base": "Al", "second": "B", "second_percent": 5, "third": "Si", "third_percent": 32, "fourth": null, "fourth_percent": 0, "nitrogen": 33}, "nominal_atomic_percent": {"Al": 25.98, "B": 2.06, "N": 19.39, "O": 39.37, "Si": 13.2}, "method": "One cell of this glass, which learned potentials quenched from the melt and DFT then relaxed. One cell's values scatter about the glass's. Springs kept the hot anions from pairing. So fast a quench leaves more disorder than a real glass has, and the composition may really crystallise or unmix. VASP then calculated the cells in r²SCAN+rVV10 at one k-point, without spin. A learned potential proposes how the ions follow a strain or a field, and directions in which it slides are pinned. That can leave one cell's modulus a fifth too high. The moduli are Voigt's averages, an upper bound. Neighbours are counted within 1.32 times the cation's usual distance to its three nearest anions, and their means are over the cations. The mean bond length averages each kind of bond's median. The formation energy is from the elements' crystals and molecules, with no correction. The electrons' responses are plain r²SCAN's. The spectrum is of independent electrons on a finer mesh, with the empty bands raised by HSE06's shift. Tauc's line is fitted where α is 30,000 to 200,000 per cm, and no gap is given where it ends well below the cells' lowest transitions. The index is at 633 nm, from ε∞ in a finite field, with that spectrum's dispersion.", "check_against_measurements": {"summary": "Against measurements on dense films and bulk glasses of oxides and oxynitrides, this method's mean error, and its root-mean-square error in a change, were: density 1% low and 5% (45 cases); Young's modulus 18% low and 21% (29 cases); index 1% high and 3% (34 cases); dielectric constant κ 3% low and 37% (76 cases); Tauc gap 13% low and 23% (31 cases, and 1 with no value). Over amorphous materials of all sorts, they were 1% high and 2% for 50 bond lengths, and 1% high and 13% for 53 coordination numbers. No formation energy or thermal conductivity was compared.", "properties": {"density": {"bar": "met", "least_change_taken_as_resolved": "12%"}, "Young's modulus": {"bar": "missed, with an error in a change of 21% (23% among films), against a bar of 11% and 64% for predicting no change", "least_change_taken_as_resolved": "26%"}, "refractive index": {"bar": "missed, with an error in a change of 4.1% among films, against a bar of 3.5% and 19% for predicting no change", "least_change_taken_as_resolved": "7%"}, "dielectric constant κ": {"bar": "missed, with an error in a change of 37% (45% among films), against a bar of 15% and 90% for predicting no change", "least_change_taken_as_resolved": "45%"}, "Tauc gap": {"bar": "missed, with an error in a change of 23%, against a bar of 9% and 39% for predicting no change", "least_change_taken_as_resolved": "26%"}, "mean bond length": {"bar": "missed, with an error in a change of 2.7% among films, against a bar of 2% and 22% for predicting no change", "least_change_taken_as_resolved": "4%"}, "mean coordination number": {"bar": "missed, with an error in a change of 13% (15% among films), against a bar of 10% and 69% for predicting no change", "least_change_taken_as_resolved": "17%"}}}, "atoms_in_the_cell": {"Al": 25, "B": 2, "N": 19, "O": 38, "Si": 13}, "density_g_per_cm3": 3.123, "youngs_modulus_gpa": 169.06, "mean_coordination": 4.325, "mean_bond_length_angstrom": 1.786, "formation_energy_ev_per_atom": -2.435, "static_dielectric_constant": 9.655, "refractive_index": 1.803, "tauc_gap_ev": 5.271, "bulk_modulus_gpa": 136.774, "shear_modulus_gpa": 65.325, "electronic_dielectric_constant": 3.188, "hse06_gap_between_levels_at_gamma_ev": 4.677, "failures": [], "structure_from_the_learned_potential": {"cubic_cell_side_angstrom": 10.12, "positions_angstrom": {"Al": [[9.158, 3.746, 7.773], [8.714, 8.389, 8.737], [6.131, 2.818, 7.571], [9.674, 0.398, 3.772], [3.355, 9.549, 9.344], [1.785, 0.86, 1.394], [4.665, 1.604, 2.874], [3.519, 6.301, 6.324], [0.421, 3.063, 0.474], [0.498, 9.329, 6.28], [5.34, 0.408, 6.113], [8.48, 0.884, 6.9], [4.523, 5.958, 9.664], [9.674, 5.877, 0.441], [2.08, 7.665, 0.972], [6.262, 6.096, 6.659], [8.134, 8.514, 4.845], [9.439, 3.589, 5.093], [9.56, 5.712, 3.297], [8.582, 3.192, 2.474], [3.903, 2.668, 10.008], [1.67, 1.4, 8.317], [5.655, 4.43, 1.984], [7.125, 2.484, 0.101], [9.178, 0.564, 0.147]], "B": [[2.977, 3.49, 1.91], [5.231, 6.527, 4.041]], "N": [[2.081, 2.744, 1.082], [5.514, 0.065, 2.272], [1.391, 9.356, 4.551], [4.991, 6.674, 7.97], [9.785, 7.12, 4.658], [3.467, 4.292, 5.432], [8.645, 6.634, 1.872], [5.994, 5.607, 0.615], [10.052, 7.731, 7.403], [5.034, 9.104, 9.721], [4.362, 3.077, 1.677], [9.071, 9.933, 5.553], [6.12, 4.266, 6.388], [5.484, 5.197, 3.65], [2.457, 6.634, 4.68], [9.348, 4.942, 6.508], [2.097, 5.88, 7.525], [0.886, 7.553, 2.384], [4.265, 10.118, 4.641]], "O": [[2.286, 1.806, 5.118], [2.861, 0.949, 2.83], [4.755, 9.304, 7.189], [6.762, 1.288, 6.824], [6.973, 3.258, 1.738], [8.941, 0.089, 8.451], [3.393, 6.694, 0.59], [8.441, 4.442, 3.779], [0.896, 6.802, 9.847], [0.628, 1.391, 9.708], [6.969, 8.25, 0.991], [8.341, 6.521, 9.518], [3.403, 4.302, 9.246], [6.538, 9.285, 4.813], [5.057, 6.732, 5.436], [5.318, 2.569, 4.225], [7.789, 3.171, 8.667], [2.344, 9.412, 0.702], [0.486, 4.123, 9.043], [3.202, 1.207, 9.177], [9.904, 4.457, 1.494], [2.064, 3.021, 7.437], [9.261, 2.153, 3.81], [7.247, 0.645, 0.307], [7.703, 7.032, 5.995], [2.729, 4.552, 2.735], [8.947, 2.301, 0.834], [2.432, 8.358, 8.431], [0.212, 0.454, 2.063], [0.754, 4.501, 4.273], [7.104, 8.374, 8.12], [9.386, 8.862, 0.384], [4.423, 2.026, 6.752], [1.482, 0.279, 7.13], [9.387, 2.42, 6.604], [8.661, 9.074, 3.118], [5.2, 7.641, 3.246], [5.541, 2.612, 9.296]], "Si": [[1.358, 7.207, 8.276], [9.312, 6.553, 6.226], [2.32, 4.988, 4.242], [5.508, 8.36, 8.253], [5.28, 4.044, 4.91], [7.254, 6.679, 0.747], [2.03, 4.45, 8.344], [6.112, 9.616, 0.784], [3.129, 2.741, 6.117], [1.252, 7.688, 4.08], [2.668, 0.37, 4.368], [9.412, 8.209, 1.935], [5.357, 9.221, 3.671]]}}, "structure_relaxed_by_dft": {"cubic_cell_side_angstrom": 10.096, "positions_angstrom": {"Al": [[9.132, 3.741, 7.763], [8.701, 8.373, 8.714], [6.101, 2.804, 7.566], [9.652, 0.388, 3.762], [3.356, 9.54, 9.284], [1.771, 0.852, 1.375], [4.652, 1.606, 2.864], [3.513, 6.308, 6.317], [0.419, 3.056, 0.487], [0.495, 9.32, 6.27], [5.316, 0.403, 6.105], [8.447, 0.882, 6.882], [4.519, 5.934, 9.647], [9.663, 5.84, 0.422], [2.084, 7.648, 0.959], [6.253, 6.076, 6.654], [8.105, 8.491, 4.83], [9.419, 3.58, 5.09], [9.541, 5.68, 3.276], [8.562, 3.173, 2.481], [3.888, 2.655, 9.998], [1.657, 1.405, 8.29], [5.65, 4.419, 1.983], [7.113, 2.476, 0.107], [9.163, 0.563, 0.154]], "B": [[2.965, 3.487, 1.913], [5.212, 6.511, 4.031]], "N": [[2.078, 2.733, 1.083], [5.509, 0.072, 2.275], [1.363, 9.354, 4.52], [4.975, 6.651, 7.955], [9.759, 7.102, 4.634], [3.457, 4.282, 5.417], [8.641, 6.612, 1.85], [5.996, 5.582, 0.608], [10.035, 7.72, 7.373], [5.021, 9.076, 9.712], [4.352, 3.08, 1.686], [9.043, 9.907, 5.538], [6.108, 4.249, 6.383], [5.475, 5.181, 3.647], [2.456, 6.636, 4.668], [9.347, 4.932, 6.502], [2.093, 5.865, 7.5], [0.894, 7.548, 2.368], [4.233, 10.082, 4.643]], "O": [[2.268, 1.819, 5.087], [2.855, 0.934, 2.806], [4.728, 9.286, 7.194], [6.734, 1.278, 6.814], [6.956, 3.241, 1.746], [8.921, 0.098, 8.426], [3.383, 6.652, 0.596], [8.411, 4.428, 3.783], [0.901, 6.782, 9.817], [0.631, 1.391, 9.686], [6.967, 8.229, 0.994], [8.333, 6.498, 9.478], [3.399, 4.285, 9.226], [6.509, 9.263, 4.817], [5.049, 6.717, 5.43], [5.306, 2.549, 4.224], [7.765, 3.162, 8.649], [2.338, 9.392, 0.672], [0.483, 4.128, 9.04], [3.194, 1.216, 9.14], [9.887, 4.443, 1.518], [2.041, 3.021, 7.418], [9.265, 2.145, 3.803], [7.238, 0.641, 0.316], [7.683, 7.009, 5.974], [2.709, 4.571, 2.714], [8.922, 2.306, 0.826], [2.44, 8.333, 8.395], [0.189, 0.436, 2.033], [0.751, 4.494, 4.266], [7.09, 8.35, 8.106], [9.369, 8.838, 0.362], [4.4, 2.019, 6.738], [1.506, 0.279, 7.1], [9.36, 2.414, 6.592], [8.63, 9.045, 3.107], [5.167, 7.627, 3.234], [5.525, 2.593, 9.29]], "Si": [[1.358, 7.19, 8.246], [9.295, 6.537, 6.201], [2.319, 4.986, 4.229], [5.495, 8.333, 8.244], [5.275, 4.027, 4.907], [7.247, 6.659, 0.737], [2.029, 4.448, 8.33], [6.101, 9.59, 0.791], [3.11, 2.74, 6.1], [1.244, 7.677, 4.059], [2.648, 0.378, 4.35], [9.395, 8.195, 1.918], [5.332, 9.203, 3.671]]}}, "run_times": ["melt and quench on the learned potential PET-MAD-S 1.6 (with VASP's single points, to correct its pressure), 6 runs (97 to 102 atoms): 5,715 to 5,979 s each on 4 vCPUs (AMD EPYC).", "r²SCAN+rVV10 relaxation in VASP, 6 runs (97 to 102 atoms): 160 to 428 s each on 16 vCPUs (AMD EPYC, Intel Xeon).", "r²SCAN response to a field in VASP, 4 runs (97 to 102 atoms): 500 to 1,167 s each on 16 vCPUs (AMD EPYC).", "r²SCAN+rVV10 force constants in VASP, 4 runs (97 to 102 atoms): 356 to 577 s each on 16 vCPUs (AMD EPYC).", "r²SCAN+rVV10 elastic constants in VASP, 6 runs (97 to 102 atoms): 394 to 808 s each on 16 vCPUs (AMD EPYC).", "HSE06 levels in VASP, 4 runs (97 to 102 atoms): 73 to 86 s each on 16 vCPUs (AMD EPYC).", "r²SCAN optical spectrum in VASP, 4 runs (97 to 102 atoms): 229 to 522 s each on 16 vCPUs (AMD EPYC, Intel Xeon)."]}